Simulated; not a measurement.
{"formula": "Be3Al2Si6O18", "space_group": "P6/mcc", "property": "the elastic constants, and the bulk, shear and Young's moduli", "method": {"name": "small strains, starting from the crystal as relaxed in vdW-DF2", "program": "VASP 6.6.1", "run_in": "vdW-DF2", "as_run": ["VASP strained the relaxed crystal, in vdW-DF2."], "in_general": "The cell is strained slightly along each independent direction, its atoms are relaxed, and the elastic constants are read from the stresses, in the ground state's own method and magnetic order. The moduli are Hill's means for a dense polycrystal at 0 K. They say how a perfect crystal gives at first, and nothing of when it yields or breaks. Our DFT code, VASP or ABINIT gives the forces and stresses, and our own scripts fit the constants to them. Outside our DFT code they also relax the atoms, and they correct VASP's stress for its cutoff."}, "notes": ["VASP strained the relaxed crystal, in vdW-DF2."], "values": {"bulk_modulus_in_GPa": 163, "shear_modulus_in_GPa": 73, "Young's_modulus_in_GPa": 190}, "structure": {"cell": {"a": 9.376, "c": 9.299}, "sites": [["Be", "6f", 0.5, 0, 0.25], ["Al", "4c", "1/3", "2/3", 0.25], ["Si", "12l", 0.1149, 0.3861, 0], ["O", "12l", 0.0736, 0.7649, 0], ["O", "24m", 0.1444, 0.4977, 0.1455]], "relaxed_in": "vdW-DF2", "starting_structure": "a measured one from the Crystallography Open Database"}, "notes_on_the_results": {"notes": ["Elastic constants in GPa (atoms relaxed under strains of about 1%, x along a and y in the plane of a and b): C₁₁ = 282, C₁₂ = 115, C₁₃ = 106, C₃₃ = 256, C₄₄ = 60.0.", "A polycrystal, by Hill's mean: bulk modulus 163 GPa, shear modulus 72.6 GPa, Young's modulus 190 GPa, Poisson's ratio 0.31."]}, "run_times": {"this_calculation": ["The learned potential PET-OMat, finite-difference Hessian to precondition DFT's relaxation, 5 runs (58 atoms): 14 to 27 s each on 4 vCPUs (AMD EPYC), summing to 1.7 min.", "VASP, vdW-DF2 relaxation in a fixed cell for the elastic constants, 5 runs (58 atoms, 36 k-points): from 6.3 min (2 steps) to 24 min (3 steps) on 32 vCPUs, summing to 69 min.", "Together these used 37 vCPU-hours."]}}